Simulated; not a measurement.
{"reaction": "Fe(CO)4 → Fe(CO)3 + CO", "what": "Loss of CO from tetracarbonyliron as a neutral molecule, in the gas", "ligands": {"CO": "carbonyl"}, "about": "Each species is calculated as one uncharged molecule in vacuum, in its lowest form found, whatever its form in a real solid, liquid or vapour. Molecules are chosen to fill series, and some have never been made.", "series": ["Loss of CO from M(CO)4 as a neutral molecule, in the gas", "Loss of L from Fe(CO)3L as a neutral molecule, in the gas", "Loss of CO from Fe(CO)3Z (Z neutral) as a neutral molecule, in the gas", "Loss of CO from Fe(CO)ₙ as a neutral molecule, in the gas"], "method": {"program": "The DFT code, in Gaussian basis sets, with all electrons and scalar relativity (X2C).", "structures": "Shapes, conformers and spins were searched with the learned potential OrbMol-v2. The lowest few of each spin were then relaxed in PBE0-D3(BJ), which also gave the harmonic vibrations. That used x2c-TZVPPall on C and H, and the energies' basis on other atoms.", "energies": "Single points on those structures, each with a search for lower electronic states, in x2c-TZVPPall (quadruple zeta from K on) with added diffuse functions, and with no counterpoise correction. Open shells are unrestricted, and so is a singlet where that lowers it. Each species has the spin that is lowest in ωB97M-V, which is the main method. ωB97M(2) is a double hybrid. Its second-order term can fail badly for a partly filled d shell, above all in the first row.", "CCSD(T)": "On restricted Hartree–Fock orbitals, in x2c-TZVPPall, plus MP2's change on going to x2c-QZVPPall with added diffuse functions. Hf to Hg instead have cc-pwCVTZ-PP and cc-pwCVQZ-PP, with core potentials. The valence is correlated, with any shells just under it, and the rest is frozen. It isn't extrapolated to a complete basis.", "thermal_terms": "An ideal gas at 1 bar, of rigid rotors with PBE0-D3(BJ)'s unscaled harmonic vibrations. The entropy of modes under about 100 cm⁻¹ is damped by Grimme's formula. Only one conformer counts, so entropies and free energies of floppy molecules are rough. All the methods share these terms, and the spin–orbit shift.", "charges_and_bond_orders": "Intrinsic charges and spin populations come from the DFT code's own form of intrinsic atomic orbitals, and bond orders are Wiberg–Mayer indices in similar orbitals.", "spin_orbit_coupling": "Only degenerate radicals' first-order lowering is counted, from their PBE0 orbitals, or for a free atom from the DFT code's built-in PBE atom."}, "check_against_measurements": "On 25 measured binding enthalpies of neutral ligands (mostly CO on transition metals, and amines and ethers on group 13), ωB97M-V is off by a mean of 13 kJ/mol (12%), and misses the marks that were set beforehand. Its changes between like molecules are 52% off, and 23 of the 27 clear ones have the right sign. The other methods' mean errors are PBE0-D3(BJ) 14% (a miss), r²SCAN-D4 17% (a miss), ωB97M(2) 27% (a miss), CCSD(T) 9.9% on 18. CCSD(T)'s leaves out 2 cases with a free Cu atom or opposed spins, withheld by a rule made after this check showed that such values can be far off.", "check_of_the_search": "Of 139 random reactions that were searched again, with 2.5 times the effort and other random starts, 0 of 263 species and 2 of 32 saddles came out over 4 kJ/mol lower. The largest fall in a barrier was 41 kJ/mol (13%). The reaction enthalpies moved by a mean of 0.1 kJ/mol (0.04%). That leaves out 1 whose repeat hadn't ended.", "doubts": ["Some of these results are doubtful; see the notes after them."], "products_less_reactants": {"enthalpy_at_298_K_kJ_per_mol": {"ωB97M-V": 123.8, "PBE0-D3(BJ)": 141.5, "r²SCAN-D4": 164.9, "ωB97M(2)": 193.3, "CCSD(T)": 157.9}, "agreement": "The 5 values agree on its sign. They span 70 kJ/mol, or 56% of ωB97M-V's.", "its_parts_kJ_per_mol": {"ωB97M-V electronic energy": 130.7, "spin–orbit shift": 0.0, "PBE0-D3(BJ) zero-point energy": -10.1, "heating to 298 K": 3.2}, "PBE0-D3(BJ)_entropy_at_298_K_J_per_mol_K": 157, "ωB97M-V_Gibbs_energy_at_1_bar_kJ_per_mol": {"298 K": 77, "500 K": 44, "700 K": 12}, "D3(BJ)_dispersion's_part_of_PBE0's_value_kJ_per_mol": 7.9}, "the_broken_bond_in_PBE0-D3(BJ)": {"ligand": "CO", "distances_Å": {"Fe–C": 1.844}, "bond_order": 0.74, "relaxed_force_constant_N_per_m": 212, "ligand's_intrinsic_charge_e": -0.13, "ligand's_Bader_charge_e": -0.19, "electronic_energy_to_part_the_unrelaxed_fragments_kJ_per_mol": 158, "their_relaxation_afterwards_kJ_per_mol": {"the rest": -8, "the ligand": -1}}, "ceilings_on_the_rate": {"method": "A rough ceiling, as no path was searched: the equilibrium constant, times the rate at which the two products would rejoin if every collision of hard spheres 5 Å across did so, and at most kT/h. A barrier to rejoining, a change of spin or the need to line up makes the real rate lower, perhaps by powers of ten. It's the forward rate alone, in the high-pressure limit, so a small molecule at a reactor's pressure can be far slower, and a surface far faster. The rates aren't checked against measurements, and an error of 10 kJ/mol changes one 8-fold at 300 °C. The methods share their entropies, whose error can be tenfold too, and isn't in the spread.", "200 °C": {"log10_of_the_rate_per_s": {"ωB97M-V": 4.5, "PBE0-D3(BJ)": 2.6, "r²SCAN-D4": 0.0, "ωB97M(2)": -3.2, "CCSD(T)": 0.8}, "spread_across_methods_in_powers_of_ten": 7.7, "in_ωB97M-V": {"set_by": "the products' parting", "ΔH_kJ_per_mol": 123, "log10_of_the_prefactor_of_exp(−ΔH/RT)_per_s": 18.1}}, "300 °C": {"log10_of_the_rate_per_s": {"ωB97M-V": 6.9, "PBE0-D3(BJ)": 5.3, "r²SCAN-D4": 3.1, "ωB97M(2)": 0.5, "CCSD(T)": 3.8}, "spread_across_methods_in_powers_of_ten": 6.3, "in_ωB97M-V": {"set_by": "the products' parting", "ΔH_kJ_per_mol": 122, "log10_of_the_prefactor_of_exp(−ΔH/RT)_per_s": 18.0}}, "400 °C": {"log10_of_the_rate_per_s": {"ωB97M-V": 8.5, "PBE0-D3(BJ)": 7.2, "r²SCAN-D4": 5.4, "ωB97M(2)": 3.1, "CCSD(T)": 5.9}, "spread_across_methods_in_powers_of_ten": 5.4, "in_ωB97M-V": {"set_by": "the products' parting", "ΔH_kJ_per_mol": 121, "log10_of_the_prefactor_of_exp(−ΔH/RT)_per_s": 17.9}}}, "species": [{"species": "Fe(CO)4", "name": "tetracarbonyliron", "formula": "C4FeO4", "spin": "triplet", "⟨S²⟩_in_ωB97M-V": 2.028, "spins_tried": ["singlet", "triplet"], "electronic_energies_of_other_low_spins_over_this_one_kJ_per_mol": {"singlet": {"ωB97M-V": 43.4, "PBE0-D3(BJ)": 39.7, "r²SCAN-D4": 29.1, "ωB97M(2)": -34.8}}, "starts_relaxed": {"by the learned potential": 34, "by DFT, until clearly higher": 4}, "in_PBE0-D3(BJ)": {"bonds_to_the_centre": [{"ligand": "CO", "count": 2, "distances_Å": {"Fe–C": 1.818}, "bond_order": 0.77, "relaxed_force_constant_N_per_m": 229, "ligand's_intrinsic_charge_e": -0.17}, {"ligand": "CO", "count": 2, "distances_Å": {"Fe–C": 1.844}, "bond_order": 0.74, "relaxed_force_constant_N_per_m": 212, "ligand's_intrinsic_charge_e": -0.13}], "angles_degrees": {"C–Fe–C": [97, 99, 151]}, "centre's_charge_e": {"intrinsic": 0.59, "Bader": 0.76}, "centre's_intrinsic_spin_population": 1.63, "dipole_moment_D": 1.11, "highest_filled_level_eV": -6.86, "orbital_gap_eV": 3.75, "zero_point_energy_kJ_per_mol": 85.5, "entropy_at_298_K_J_per_mol_K": 413, "strongest_harmonic_infrared_bands_[cm⁻¹,km/mol]": [[439, 44], [526, 64], [559, 83], [2094, 1078], [2106, 2734]], "atoms_Å": "Fe 0.000 0.000 0.000; C 0.174 -1.719 -0.566; O 0.274 -2.796 -0.920; C -1.809 0.006 0.181; O -2.941 0.002 0.293; C 0.143 0.866 -1.621; O 0.186 1.359 -2.643; C 0.480 -0.215 1.768; O 0.734 -0.396 2.859"}}, {"species": "Fe(CO)3", "name": "tricarbonyliron", "formula": "C3FeO3", "spin": "triplet", "⟨S²⟩_in_ωB97M-V": 2.057, "spins_tried": ["singlet", "triplet"], "electronic_energies_of_other_low_spins_over_this_one_kJ_per_mol": {"broken-symmetry singlet (a mixture of spins, with ⟨S²⟩ = 1.02 in ωB97M-V)": {"ωB97M-V": 37.9, "PBE0-D3(BJ)": 38.6, "r²SCAN-D4": 41.5, "ωB97M(2)": 28.7}}, "starts_relaxed": {"by the learned potential": 34, "by DFT, until clearly higher": 11}, "in_PBE0-D3(BJ)": {"bonds_to_the_centre": [{"ligand": "CO", "count": 2, "distances_Å": {"Fe–C": 1.838}, "bond_order": 0.8, "relaxed_force_constant_N_per_m": 224, "ligand's_intrinsic_charge_e": -0.15}, {"ligand": "CO", "count": 1, "distances_Å": {"Fe–C": 1.802}, "bond_order": 0.88, "relaxed_force_constant_N_per_m": 251, "ligand's_intrinsic_charge_e": -0.21}], "angles_degrees": {"C–Fe–C": [101, 158]}, "centre's_charge_e": {"intrinsic": 0.52, "Bader": 0.73}, "centre's_intrinsic_spin_population": 2.01, "dipole_moment_D": 1.21, "highest_filled_level_eV": -6.38, "orbital_gap_eV": 3.58, "zero_point_energy_kJ_per_mol": 61.9, "entropy_at_298_K_J_per_mol_K": 372, "strongest_harmonic_infrared_bands_[cm⁻¹,km/mol]": [[460, 81], [482, 7], [544, 107], [2068, 1134], [2078, 2393]], "atoms_Å": "Fe 0.000 0.000 0.000; C 0.002 -1.808 -0.332; O 0.034 -2.916 -0.591; C -0.336 1.573 0.890; O -0.515 2.577 1.395; C 0.867 0.613 -1.456; O 1.419 1.001 -2.378"}}, {"species": "CO", "name": "carbon monoxide", "formula": "CO", "smiles": "[C-]#[O+]", "spin": "singlet"}], "notes_on_the_results": {"doubts": ["ωB97M-V's reaction energy is 34 kJ/mol below CCSD(T)'s 165 (both electronic), so the main value is unsure.", "The methods disagree on the spin of Fe(CO)4: the singlet is lower in ωB97M(2). Every value is for the triplet.", "CCSD(T) is unsure for Fe(CO)4, whose T1 diagnostic is 0.046.", "CCSD(T) is unsure for Fe(CO)3, whose T1 diagnostic is 0.051."]}, "run_times": ["search over shapes, conformers and spins, with the learned potential OrbMol-v2, 3 runs (2 to 9 atoms): 11 to 100 s each on 4 vCPUs (AMD EPYC, Intel Xeon).", "PBE0-D3(BJ) relaxations and vibrations, in the DFT code, 3 runs (2 to 9 atoms): 6 to 2,592 s each on 4 vCPUs (AMD EPYC).", "single points in four functionals, with PBE0's charges and bond orders, in the DFT code, 5 runs (2 to 9 atoms): 9 to 347 s each on 4 vCPUs (AMD EPYC).", "CCSD(T) in a triple-zeta basis, and MP2 in a quadruple-zeta one, in the DFT code, 2 runs (7 to 9 atoms): 1,019 to 1,869 s each on 16 vCPUs (AMD EPYC).", "CCSD(T) in a triple-zeta basis, and MP2 in a quadruple-zeta one, in the DFT code, in which at least one calculation stopped for want of memory (7 atoms): 785 s on 8 vCPUs (AMD EPYC).", "CCSD(T) in a triple-zeta basis, and MP2 in a quadruple-zeta one, in the DFT code (2 atoms): 3 s on 4 vCPUs (AMD EPYC).", "PBE0-D3(BJ) single points of the two unrelaxed fragments, in the DFT code (7 atoms): 9 s on 4 vCPUs (AMD EPYC)."]}